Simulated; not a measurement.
{"formula": "AgMnTe3", "space_group": "C2/c", "property": "Bader charges", "method": {"name": "r²SCAN+rVV10, with Bader's analysis of the density", "program": "our DFT code", "known_error": "In our tests on over 100 crystals, our DFT code's and VASP's mean charges of an element differed by 0.01 e in the median, and by about 0.3 e at most, in perchlorates, where our DFT code's match a calculation with all the electrons."}, "notes": ["Sites are numbered by element in the order of the structure's list, and are given only where an element's atoms differ by 0.05 e or more.", "A Bader charge is not an oxidation state: in a salt it's usually smaller, and in an alloy it also counts how the atoms share the space.", "Our own script averages the atoms' charges, and gives any maximum of the density on a bond between two like atoms of a non-metal or metalloid to those atoms.", "Electrons between the atoms, as in an electride, count as an atom's unless the density has a maximum there.", "The values leave out spin–orbit coupling.", "The remaining notes are on the crystal's structure and ground state.", "r²SCAN+rVV10 can give a metal moments that are too large, or that the real one lacks, and can choose the wrong order."], "structure": {"cell": {"a": 11.945, "b": 14.593, "c": 6.846, "beta": 114.96}, "sites": [["Ag", "8f", 0.1167, 0.0155, -0.0391], ["Mn", "4e", 0, 0.438, 0.25], ["Mn", "4e", 0, 0.6977, 0.25], ["Te", "8f", 0.1296, 0.291, 0.194], ["Te", "8f", 0.1227, 0.1461, 0.674], ["Te", "8f", 0.1485, 0.4319, 0.6916]], "relaxed_in": "r²SCAN+rVV10", "starting_structure": "a calculated one from the Alexandria database"}, "values": {"mean_charges_e": {"Ag": 0.15, "Mn": 0.92, "Te": -0.36}, "charges_of_unlike_sites_e": {"Te1": -0.32, "Te2": -0.19, "Te3": -0.57}, "mean_basin_volumes_Å3": {"Ag": 21.9, "Mn": 12.9, "Te": 33.5}}, "ground_state": {"method": "r²SCAN+rVV10", "program": "our DFT code", "energy_above_hull_meV_per_atom": 69, "magnetic_order": "ferromagnetic"}, "run_times": {"this_property": ["Our DFT code, r²SCAN+rVV10 single point with Bader charges (20 atoms, 200 k-points, spin-polarised): 4.7 min on 16 vCPUs (Intel Xeon)."]}}